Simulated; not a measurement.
{"formula": "MgHf3Co8", "space_group": "P3m1", "property": "magnetocrystalline anisotropy and orbital moments", "method": {"name": "r²SCAN with spin–orbit coupling, in the projected form, by second variation, summed by tetrahedra, without the spins' canting", "program": "dft", "known_error": "On 20 ferromagnetic metals in our tests, given their measured structures and orders, it had the measured easy direction for 16 and the anisotropy constant within a factor of two for 10, but another order can reverse its sign. r²SCAN has no unique form for spins that can tilt. On 60 random magnets with small cells, in the DFT code but with smearing, older PAW data and coarser k-meshes, the spin–orbit part in its multicollinear form, which we trust less, differed from the projected form's by a median of 21%, and had the other sign for 6."}, "notes": ["With so heavy an element, second variation can be a third off a self-consistent result.", "The anisotropy is for 0 K, and includes the dipolar energy. We haven't tested the orbital moments against measurements.", "An element's sites are numbered as they come in the structure.", "The remaining notes are on the crystal's structure and ground state.", "r²SCAN puts the magnetic metals Cr, Fe and Co too low in energy beside many of their compounds, so one that has been made can seem unstable, most of all where that element is among its competing phases.", "r²SCAN can give a metal moments that are too large, or that the real one lacks, and can choose the wrong order."], "structure": {"cell": {"a": 4.831, "c": 8.012}, "sites": [["Mg", "1a", 0, 0, 0], ["Hf", "1a", 0, 0, 0.3673], ["Hf", "1b", "1/3", "2/3", 0.508], ["Hf", "1b", "1/3", "2/3", 0.8858], ["Co", "1c", "2/3", "1/3", 0.4458], ["Co", "1c", "2/3", "1/3", 0.941], ["Co", "3d", 0.4987, 0.5013, 0.1928], ["Co", "3d", 0.8355, 0.1645, 0.6911]], "relaxed_in": "r²SCAN", "starting_structure": "a calculated one from the Alexandria database"}, "values": {"anisotropy_constant_MJ_per_m3": -0.34, "anisotropy_energy_meV_per_magnetic_atom": -0.043, "easy_plane_at_right_angles_to": "c", "direction_is_clear_of_the_k_point_error": true, "field_that_turns_it_out_of_the_plane_T": 1.2, "spin_magnetisation_T": 0.73, "orbital_moments_μB": {"spins along c": {"Hf1": -0.048, "Hf2": -0.027, "Hf3": -0.02, "Co1": 0.138, "Co2": 0.115, "Co3": 0.086, "Co4": 0.097}, "spins along a": {"Hf1": -0.035, "Hf2": -0.032, "Hf3": -0.027, "Co1": 0.104, "Co2": 0.091, "Co3": 0.1, "Co4": 0.106}}}, "ground_state": {"method": "r²SCAN", "program": "dft", "energy_above_hull_meV_per_atom": 26, "magnetic_order": "ferromagnetic"}, "notes_on_the_results": {"notes": ["Spin–orbit coupling is added to the collinear state by second variation. In r²SCAN the spin moments within atomic spheres are Mg −0.07, Hf1 −0.32, Hf2 −0.28, Hf3 −0.30, Co1 1.55, Co2 1.68, Co3 1.65, Co4 1.53 μB. The magnetic atoms are taken to be those of Co1, Co2, Co3 and Co4.", "The spins lie in the plane at right angles to c. Along c they cost 0.043 meV per magnetic atom more, so K = −0.337 MJ/m³, to within about 0.072 from the k-points and how they are summed.", "In meV per magnetic atom, the energy along a less that along c is made of −0.0239 from spin–orbit coupling in second variation with smearing, −0.0182 from removing the smearing and −0.0004 from the dipolar fields between the atoms (without a sample's shape). Half the change in each element's spin–orbit energy is Mg +0.0000, Hf +0.0100, Co −0.0333. That splits what two elements cause together equally between them, and would add up to the first part if second order were exact. The shares leave out what removing the smearing adds, so they are at best a rough guide to which element causes the anisotropy.", "Orbital moments are means over a site's atoms, projected on orthogonalised (Löwdin) atomic orbitals, in second variation, and positive where parallel to the atom's spin.", "As a magnet it has no easy axis, and so no magnetic hardness.", "The dipolar part is summed over the spin density of the run without spin–orbit coupling. It leaves out each atom's field on itself, taking an atom to be all the points that lie nearest to it.", "In its projected form, r²SCAN sees the spin density only along the direction that is being tested, so a tilt of the spins away from that direction has no exchange field. Symmetry lets the spins cant when they lie along some of these directions. The projected form leaves out the energy of that canting, which can exceed the whole anisotropy, and reverse its sign.", "The finest k-mesh has 7,776 points. The directions' energies are summed on it by tetrahedra, which have no smearing but converge more slowly with the k-mesh. The density, the spin and orbital moments and the elements' shares have a Gaussian smearing of 0.1 eV. The PAW data and the cutoff, of 561 eV, are the defaults of the DFT code."]}, "run_times": {"this_property": ["r²SCAN single point (12 atoms, 288 k-points, spin-polarised): 46 s on 8 vCPUs (Intel Xeon).", "NumPy and SciPy, dipolar sum over the spin density: 5 s on 8 vCPUs (Intel Xeon).", "r²SCAN single point with force-theorem magnetic anisotropy, continued from the converged state, 2 runs (12 atoms, 288 k-points, spin-polarised): 5.6 min (2,304-point k-mesh for the non-self-consistent bands) and 15 min (7,776-point k-mesh for the non-self-consistent bands) on 8 vCPUs (Intel Xeon).", "Together these used 2.9 vCPU-hours."]}}